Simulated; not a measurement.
{"formula": "HSO3F", "space_group": "P2_12_12_1", "property": "large polarons", "method": {"name": "r²SCAN+rVV10, by Fröhlich's model and Feynman's solution of it, from the band masses, the Born charges and the vibrations at Γ, with the response to a field in r²SCAN", "program": "dft", "known_error": "In our tests on six simple semiconductors and halides, the electrons' coupling lay within 20% of the value that follows from measurements in five (listed by Devreese, arXiv:cond-mat/0004497) and was half of it in CuCl (whose measured phonon we took from memory), and holes, edges of d or f bands and compounds of Pb, Bi or Po weren't tested."}, "notes": ["Masses are in electron masses, at the polar phonons' energy from each band edge, and α is the Fröhlich coupling. The model leaves out short-range forces, which can trap a carrier whatever its α.", "The remaining notes are on the crystal's structure and ground state.", "In a crystal of molecules, the gap in r²SCAN+rVV10 was typically 35 to 45% narrower than by G₀W₀ in our tests."], "caution": "Some of these results are doubtful; see the notes after them.", "structure": {"cell": {"a": 4.711, "b": 6.502, "c": 9.27}, "sites": [["H", "4a", 0.2068, 0.0633, 0.2979], ["S", "4a", 0.1614, 0.026, 0.5894], ["O", "4a", 0.2102, 0.9408, 0.4494], ["O", "4a", 0.2192, 0.1263, 0.1989], ["O", "4a", 0.2306, 0.2334, 0.6208], ["F", "4a", 0.1624, 0.5028, 0.8823]], "relaxed_in": "r²SCAN+rVV10", "starting_structure": "a measured one from the Crystallography Open Database"}, "values": {"electron_frohlich_coupling": 2.31, "electron_polaron_binding_meV": 157, "electron_polaron_mass_m_e": 0.98, "hole_frohlich_coupling": 7.19, "hole_polaron_binding_meV": null, "hole_polaron_mass_m_e": null, "mean_longitudinal_polar_phonon_meV": 66}, "ground_state": {"method": "r²SCAN+rVV10", "program": "dft", "energy_above_hull_meV_per_atom": 0, "magnetic_order": "none"}, "notes_on_the_results": {"notes": ["ε∞ is 2.13 and ε₀ is 3.51, and 1/ε∞ − 1/ε₀, as a mean over directions, is 0.174. The longitudinal polar modes that screen most lie between 11 and 182 meV. One mean stands for them only roughly.", "Electrons, at Γ: the conductivity mass is 0.62, and α uses ⟨√m⟩² = 0.62. Summed over the polar modes, α is 2.31, and with a mean phonon of 66 meV the length √(ħ/2mω) is 9.7 Å. The polaron is bound by 157 meV, and its mass is 0.98.", "Holes, at Γ: the conductivity mass is 4.6, and α uses ⟨√m⟩² = 7.9. Summed over the polar modes, α is 7.19, and with a mean phonon of 70 meV the length √(ħ/2mω) is 2.6 Å. The polaron is bound by 587 meV, and its mass is 2600. With the band's anisotropy, the coupling is taken to add to the polaron's mass as α = 13.96 would in a round band. By direction and band, the masses run from about 1.6 to 38 or more, so one mass stands for them only roughly. The polaron's binding and mass count as no value, since so strongly coupled a carrier may well trap itself and hop, which a large polaron's model doesn't describe.", "The remaining notes are on the crystal's structure and ground state.", "Its volume ends 7% smaller than in the measured structure from which it began. The calculation leaves out thermal and zero-point expansion."]}, "run_times": {"this_property": ["r²SCAN+rVV10 finite-difference Γ-point phonons with their ground state (24 atoms, 36 k-points): 3.9 min on 16 vCPUs (Intel Xeon).", "r²SCAN DFPT permittivity and Born charges with their ground state (24 atoms, 36 k-points, further k-points of its own for the field's response): 19 s on 16 vCPUs (Intel Xeon).", "r²SCAN+rVV10 single point with band energies (24 atoms, 36 k-points, bands at 56 k-points): 13 s on 16 vCPUs (Intel Xeon).", "r²SCAN+rVV10 single point with band energies, 2 runs (24 atoms, 36 k-points): 18 s (bands at 12 k-points) and 21 s (bands at 6 k-points) on 4 vCPUs (Intel Xeon).", "Together these used 74 vCPU-minutes."]}}